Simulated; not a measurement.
{"formula": "Rb2KHoF6", "space_group": "Fm-3m", "property": "Seebeck coefficient against doping and temperature", "of": {"carriers": "holes"}, "method": {"name": "Boltzmann equation at a constant relaxation time, on r²SCAN's bands with spin–orbit coupling", "program": "VASP 6.6.1 and BoltzTraP2 26.3.1", "known_error": "In our only tests with gaps over 1 eV in r²SCAN, on three oxides and TiCoSb, whose gaps reach 2.2 eV, it fell short of all 14 measured coefficients, typically by a third."}, "notes": ["The bands are VASP's, with its own PAW files, since our DFT code can't give spin–orbit coupling with the PAW files that we made to hold 4f in the core. So their gap without the coupling can differ from the ground state's.", "BoltzTraP2 interpolated the bands from 39 k-points that symmetry leaves distinct, and misses further points near the edges by about 2 meV.", "Each mass is that of one parabolic band with as many holes and the same conductivity or Seebeck coefficient.", "While one sign of carrier conducts, the coefficient depends on how the relaxation time changes with energy, and not on its length. The second set of values has scattering in proportion to the density of states, which in doped crystals missed measurements by more, nearly always falling short, and sometimes had the wrong sign.", "Doping only moves the Fermi level in the static crystal's bands, which is crude at 10²¹ per cm³. Phonon drag and polarons are left out, and whether the crystal can be so doped or so heated isn't calculated.", "The remaining notes are on the crystal's structure and ground state.", "Ho is calculated as trivalent, with its 4f electrons held in the core, so their moment and levels are left out. Its PAW file is pslibrary's, regenerated with an added f projector that was set by agreement with VASP.", "The gap in r²SCAN is usually too narrow, but the 4f levels that are left out, above all Pr's and Tb's, can really lie inside a wide gap, and make the real one narrower still."], "caution": "Some of these results are doubtful; see the notes after them.", "values": {"net_doping_per_cm3": [1e+18, 1e+19, 1e+20, 1e+21], "seebeck_coefficient_microvolt_per_K": {"300 K": [832, 633, 436, 244], "600 K": [897, 699, 501, 302], "900 K": [922, 724, 525, 326]}, "seebeck_coefficient_with_scattering_by_density_of_states_microvolt_per_K": {"300 K": [757, 559, 362, 172], "600 K": [859, 661, 463, 267], "900 K": [908, 709, 511, 314]}, "conductivity_over_relaxation_time_1e18_per_ohm_m_s": {"300 K": [0.0051, 0.05, 0.5, 4.7], "600 K": [0.003, 0.03, 0.29, 2.9], "900 K": [0.0021, 0.021, 0.21, 2.0]}, "fermi_level_below_the_valence_band_top_eV": {"300 K": [-0.19, -0.13, -0.07, -0.01], "600 K": [-0.45, -0.33, -0.21, -0.09], "900 K": [-0.72, -0.54, -0.36, -0.18]}, "conductivity_mass_in_electron_masses": {"300 K": [5.6, 5.6, 5.6, 6.0], "600 K": [9.5, 9.5, 9.6, 9.9], "900 K": [13, 13, 14, 14]}, "seebeck_mass_in_electron_masses": {"300 K": [14, 14, 14, 14], "600 K": [11, 11, 11, 11], "900 K": [9.2, 9.2, 9.2, 9.0]}, "highest_power_factor_over_relaxation_time_1e10_W_per_m_K2_s": {"300 K": 28, "600 K": 26, "900 K": 22}, "doping_at_that_power_factor_per_cm3": {"300 K": 1e+21, "600 K": 1e+21, "900 K": 1e+21}, "seebeck_coefficient_at_that_power_factor_microvolt_per_K": {"300 K": 244, "600 K": 302, "900 K": 326}, "gap_of_these_bands_eV": 6.97}, "structure": {"cell": {"a": 9.293}, "sites": [["Rb", "8c", 0.25, 0.25, 0.25], ["K", "4a", 0, 0, 0], ["Ho", "4b", 0.5, 0.5, 0.5], ["F", "24e", 0.2694, 0, 0]], "relaxed_in": "r²SCAN", "starting_structure": "a calculated one from the Open Quantum Materials Database"}, "ground_state": {"method": "r²SCAN", "program": "our DFT code", "energy_above_hull_meV_per_atom": 29, "magnetic_order_without_4f_moments": "none"}, "notes_on_the_results": {"notes": ["The holes are so heavy that they may hop rather than move in bands, which the calculation assumes.", "The bands have a gap of 6.97 eV, against a gap of 7.02 eV without spin–orbit coupling. The 4f electrons of Ho are held in the core. That leaves out their moments, which would scatter the carriers, and their levels, which may lie in the gap and trap them.", "Within 0.3 eV of their top, the valence bands have maxima at Γ (one valley, shared by 2 bands), at Γ (one valley, shared by 2 bands, 0.04 eV lower), at X (3 valleys, 0.05 eV lower), at Γ (one valley, 0.07 eV lower) and further off at other points. Valleys with a barrier of under 15 meV between them count as one.", "The highest power factor is sought among the dopings of 10¹⁷ to 10²¹ per cm³ that give the coefficient the carriers' own sign, and leave the Fermi level within 0.5 eV of the gap. At 300, 600 and 900 K it is still rising at one of those limits.", "The remaining notes are on the crystal's structure and ground state.", "The crystal lies 29 meV per atom above another structure of this formula, one built by analogy with a form of Rb₂KYF₆, in space group P2_1/c."]}, "run_times": {"this_property": ["VASP, r²SCAN single point, 2 runs (10 atoms): 42 s (3×3×3 k-mesh, light settings) and 2.3 min (5×5×5 k-mesh) on 4 vCPUs (AMD EPYC).", "VASP, r²SCAN single point with band energies (10 atoms, 4×4×4 k-mesh, bands at 34 k-points): 3.9 min on 4 vCPUs (AMD EPYC).", "VASP, r²SCAN+SOC single point with band energies, 3 runs (10 atoms, 4×4×4 k-mesh): from 4.8 min (bands at 16 k-points) to 8.5 min (bands at 48 k-points) on 16 vCPUs (AMD EPYC), summing to 18 min.", "BoltzTraP2, band interpolation and Boltzmann transport (10 atoms, 16 bands, 39 irreducible k-points): 7 s on 4 vCPUs (AMD EPYC).", "BoltzTraP2, band interpolation and search for valleys (10 atoms, 16 bands, 39 irreducible k-points): 3 s on 4 vCPUs (AMD EPYC).", "Together these used 5.3 vCPU-hours."]}}